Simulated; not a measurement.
{"formula": "BAs", "space_group": "F-43m", "property": "the elastic constants, and the bulk, shear and Young's moduli", "method": {"name": "small strains, starting from the crystal as relaxed in BLYP", "program": "our DFT code", "run_in": "BLYP", "as_run": ["Our DFT code strained the relaxed crystal, in BLYP."], "in_general": "The cell is strained slightly along each independent direction, its atoms are relaxed, and the elastic constants are read from the stresses, in the ground state's own method and magnetic order. The moduli are Hill's means for a dense polycrystal at 0 K. They say how a perfect crystal gives at first, and nothing of when it yields or breaks. Our DFT code, VASP or ABINIT gives the forces and stresses, and our own scripts fit the constants to them. Outside our DFT code they also relax the atoms, and they correct VASP's stress for its cutoff."}, "notes": ["Our DFT code strained the relaxed crystal, in BLYP."], "structure": {"cell": {"a": 4.871}, "sites": [["B", "4a", 0, 0, 0], ["As", "4c", 0.25, 0.25, 0.25]], "relaxed_in": "BLYP", "starting_structure": "a measured one from the Crystallography Open Database"}, "values": {"bulk_modulus_in_GPa": 117, "shear_modulus_in_GPa": 120, "Young's_modulus_in_GPa": 268}, "notes_on_the_results": {"notes": ["Elastic constants in GPa (atoms relaxed under strains of about 1%): C₁₁ = 251, C₁₂ = 50.0, C₄₄ = 136.", "A polycrystal, by Hill's mean: bulk modulus 117 GPa, shear modulus 120 GPa, Young's modulus 268 GPa, Poisson's ratio 0.12."]}, "run_times": {"this_calculation": ["Our DFT code, BLYP relaxation in a fixed cell for the elastic constants, 2 runs (2 atoms, 9×9×9 k-mesh, 3 steps): 6 to 7 s each on 4 vCPUs (Intel Xeon)."]}}